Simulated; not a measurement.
{"formula": "Sr3In9Ga2", "space_group": "Immm", "property": "Bader charges", "method": {"name": "r²SCAN, with Bader's analysis of the density", "program": "our DFT code", "known_error": "In our tests on over 100 crystals, our DFT code's and VASP's mean charges of an element differed by 0.01 e in the median, and by about 0.3 e at most, in perchlorates, where our DFT code's match a calculation with all the electrons."}, "notes": ["Sites are numbered by element in the order of the structure's list, and are given only where an element's atoms differ by 0.05 e or more.", "A Bader charge is not an oxidation state: in a salt it's usually smaller, and in an alloy it also counts how the atoms share the space.", "Our own script averages the atoms' charges, and gives any maximum of the density on a bond between two like atoms of a non-metal or metalloid to those atoms.", "Electrons between the atoms, as in an electride, count as an atom's unless the density has a maximum there."], "structure": {"cell": {"a": 4.994, "b": 10.933, "c": 13.901}, "sites": [["Sr", "2a", 0, 0, 0], ["Sr", "4i", 0, 0, 0.3111], ["In", "2d", 0.5, 0, 0.5], ["In", "8l", 0, 0.2787, 0.1444], ["In", "8l", 0, 0.3674, 0.3496], ["Ga", "4h", 0, 0.189, 0.5]], "relaxed_in": "r²SCAN", "starting_structure": "a calculated one from the Alexandria database"}, "values": {"mean_charges_e": {"Sr": 1.35, "In": -0.37, "Ga": -0.38}, "charges_of_unlike_sites_e": {"In1": -0.17, "In2": -0.32, "In3": -0.46}, "mean_basin_volumes_Å3": {"Sr": 21.0, "In": 29.8, "Ga": 24.4}}, "ground_state": {"method": "r²SCAN", "program": "our DFT code", "energy_above_hull_meV_per_atom": 39, "magnetic_order": "none"}, "run_times": {"this_property": ["Our DFT code, r²SCAN single point with Bader charges (14 atoms, 288 k-points): 25 s on 16 vCPUs (Intel Xeon)."]}}